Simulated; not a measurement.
{"formula": "LiTlNd2Mo4O16", "space_group": "C2/c", "property": "point defect", "of": {"defect": "Nd on Li's site"}, "method": {"name": "HSE06 supercell at one k-point, with the atoms held where r²SCAN left them after a search in PBEsol, and corrected for its size, with the 4f electrons of Nd held in the core, as many as Nd³⁺ has", "program": "VASP 6.6.1, with our DFT code for the band gap and the permittivities, and pydefect 0.10.1 for the correction", "known_error": "This sort of defect wasn't checked systematically, but donors' levels deeper than 0.1 eV were 0.3 eV from measured ones on average, and anion vacancies' 0.5 eV; any level at which the 4f shell of Nd gains or loses an electron is missing, and so is any charge that needs one."}, "notes": ["Charges from +2 to 0 were calculated, in a supercell of 144 atoms whose images lie 10.3 Å apart. There, at one mean-value k-point, away from Γ, VASP relaxed eleven defect structures with PBEsol, and then, with r²SCAN, the best at each charge that the defect held. A relaxation stops, often at its first step in the second functional, once it is predicted to gain under 4 meV more in the first or 8 meV in the second, and that gain is counted. One that runs out of steps may have up to 50 meV left. The size correction (after Kumagai and Oba) uses a static permittivity of 11.8 to 16.1 by axis.", "The remaining notes are on the crystal's structure and ground state.", "Nd is calculated as trivalent, with its 4f electrons held in the core, so their moment and levels are left out. Its PAW file is pslibrary's, regenerated with an added f projector that was set by agreement with VASP.", "The gap in r²SCAN is usually too narrow, but the 4f levels that are left out, above all Pr's and Tb's, can really lie inside a wide gap, and make the real one narrower still.", "The ground state's values with spin–orbit coupling are our DFT code's without it, plus the changes that VASP finds in r²SCAN, since our DFT code can't add it with our PAW files that hold 4f electrons in the core."], "caution": "Some of these results are doubtful; see the notes after them.", "values": {"stable_charges": null, "transition_levels": null}, "structure": {"cell": {"a": 5.331, "b": 12.956, "c": 19.656, "beta": 93.43}, "sites": [["Li", "4e", 0, 0.1848, 0.25], ["Tl", "4e", 0, 0.4649, 0.25], ["Nd", "8f", -0.0001, 0.3536, 0.0337], ["Mo", "8f", 0.0127, 0.2474, 0.6495], ["Mo", "8f", 0.0168, 0.0621, 0.0929], ["O", "8f", 0.1024, 0.0936, 0.3298], ["O", "8f", 0.1263, 0.3635, 0.8296], ["O", "8f", 0.1509, 0.1658, 0.0431], ["O", "8f", 0.1704, 0.2611, 0.5694], ["O", "8f", 0.2222, 0.044, 0.6022], ["O", "8f", 0.231, 0.2119, 0.715], ["O", "8f", 0.235, 0.1561, 0.8651], ["O", "8f", 0.2452, 0.4802, 0.5401]], "relaxed_in": "r²SCAN", "starting_structure": "a calculated one from the Materials Project"}, "ground_state": {"method": "r²SCAN", "program": "our DFT code", "energy_above_hull_meV_per_atom": 0, "magnetic_order_without_4f_moments": "none"}, "notes_on_the_results": {"notes": ["VASP then ran HSE06 on three of the defect's structures and on the perfect cell, with the atoms held. Those are the states that were stable in r²SCAN or might become so, and the hybrid hasn't tested any other charge. The valence-band top is the perfect cell's highest level, moved by r²SCAN's step from its k-point to the true top, and the gap of 3.8 eV is HSE06's by our DFT code. These values leave out spin–orbit coupling, which hardly changes the ground state's gap. The 4f electrons of Nd are held in the core, so any band edge, level or trapping that they would bring is left out.", "Its levels in HSE06 aren't settled, since not every run finished soundly.", "Counting from the valence-band top, the study from r²SCAN's energies, in the same gap, has (+2/+1) at 3.01 eV; (+1/0) at 3.53 eV.", "These further numbers aren't settled. By HSE06's own states, at +2 and 0, (+2/0) lies 0.28 eV below the conduction-band bottom."]}, "run_times": {"this_property": ["Our DFT code, r²SCAN single point, 2 runs (48 atoms): 14 s (20 k-points) and 26 s (75 k-points) on 16 vCPUs (Intel Xeon).", "Our DFT code, HSE06 single point with band energies (48 atoms, 12 k-points, bands at 2 k-points): 4.5 min on 32 vCPUs (Intel Xeon).", "Our DFT code, r²SCAN single point with band energies (48 atoms, 45 k-points, bands at 4 k-points): 31 s on 16 vCPUs (Intel Xeon).", "Our DFT code, r²SCAN DFPT Γ-point phonons, permittivity and Born charges with their ground state (48 atoms, 20 k-points, 72-point k-mesh for the field's response in a reduced basis): 1.8 h on 16 vCPUs (Intel Xeon).", "pydefect, finite-size charge corrections, 9 runs: 2 to 4 s each on 4 vCPUs, summing to 28 s.", "Its runs, timed or not, include those on the perfect crystal, and the semilocal search for the defect's structures."]}}